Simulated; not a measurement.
{"formula": "Rh2CuZn", "space_group": "C2/m", "property": "electric field gradients and quadrupole couplings", "method": {"name": "r²SCAN", "program": "dft", "known_error": "In our tests on 74 crystals, 83 quadrupole couplings of various elements lay typically 10% from the measured ones, and within 25% four times in five, though small ones can be far off."}, "notes": ["The gradients are for atoms at rest. Vzz is the tensor's principal value of largest size. A coupling is the size of eQVzz/h, for the isotope's tabulated quadrupole moment Q (Stone, IAEA, INDC(NDS)-0833, 2021)."], "caution": "Some of these results are doubtful; see the notes after them.", "values": {"sites": {"Rh": {"Vzz_1e21_V_per_m2": -5.49, "asymmetry": 0.0}, "Cu": {"Vzz_1e21_V_per_m2": -2.8, "asymmetry": 0.47, "Vzz_axis": "at 33° to its shortest bond (to Rh)", "isotope": "63Cu", "quadrupole_coupling_size_MHz": 14.9, "highest_NQR_line_MHz": 7.71}, "Zn": {"Vzz_1e21_V_per_m2": -4.93, "asymmetry": 0.15, "isotope": "67Zn", "quadrupole_coupling_size_MHz": 14.6, "highest_NQR_line_MHz": 4.35}}}, "structure": {"cell": {"a": 8.537, "b": 2.701, "c": 4.652, "beta": 100.8}, "sites": [["Rh", "4i", 0.2489, 0, 0.7519], ["Cu", "2a", 0, 0, 0], ["Zn", "2d", 0, 0.5, 0.5]], "relaxed_in": "r²SCAN", "starting_structure": "a calculated one from the Alexandria database"}, "ground_state": {"method": "r²SCAN", "program": "dft", "energy_above_hull_meV_per_atom": 80, "magnetic_order": "none"}, "notes_on_the_results": {"notes": ["By Löwdin's projections, Cu's d orbitals hold 9.75 electrons, and dxy + dx²−y² − (dxz + dyz)/2 − dz² is +0.05, with z along the axis of Vzz. These counts move charge from anions to cations, so they compare only between sites with like neighbours, and to about 0.03 electron. A positive imbalance makes Vzz more positive, but uneven p orbitals, which aren't counted, often outweigh it.", "At Rh and Zn, a coarser mesh of k-points may change the gradient by up to a quarter, or by 0.04 × 10²¹ V/m² where it is small."]}, "run_times": {"this_property": ["r²SCAN single point with electric field gradients, 2 runs (4 atoms): 30 s (8,192 k-points) and 59 s (20,280 k-points) on 16 vCPUs (AMD EPYC).", "r²SCAN single point (4 atoms, 3,960 k-points): 13 s on 16 vCPUs (AMD EPYC).", "Together these used 27 vCPU-minutes."]}}